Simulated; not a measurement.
{"material": "amorphous BeO on monolayer WS₂", "family": "amorphous insulators on monolayer channels", "design": {"channel": "WS2", "host": "Be", "guest": null, "share": 0.5, "nitrogen": 0}, "what": "band alignment of amorphous BeO and monolayer WS₂, as the mean of 16 stacks", "method": "A stack is periodic, with one perfect trigonal prismatic sheet of 12 formula units between the two faces of a film of the insulator. The film was melted and quenched alone by the learned potential PET-MAD, with every mass set to 25 u, and four hydrogens on each face, which extra anions balance (two H₂O in an oxide). Restraints kept it within 21 Å, the anions apart, and each hydrogen on an anion near its face. That potential, with D3's dispersion, laid the sheet on the film and set the stack's height. Then r²SCAN+rVV10 relaxed its atoms for up to about eight steps at Γ, and r²SCAN at one other k-point lined up the sheet and the film's middle by the potentials at their atoms. The insulator's edges are medians over 6 cells of the glass alone, which PET-MAD quenched and r²SCAN relaxed. They are from PBE0 with 1/ε∞ of exact exchange, in one snapshot of PET-MAD's zero-point and 300 K vibrations. The sheet is cut from the 2H crystal, as r²SCAN+rVV10 relaxes that. Its edges are the free sheet's in HSE06, each moved as spin–orbit coupling moves r²SCAN's. The code is our DFT code, but for the crystal, the spin–orbit shifts and the glass's ε∞, which are VASP's. The optical permittivity is from r²SCAN in VASP.", "check_against_measurements": {"summary": "This method failed its check, against 20 barriers for holes by photoemission on MoS₂ and WS₂ of one or more layers. A change of insulator was 1.31 eV off (root mean square), where 0.5 was allowed and predicting no change gives 1.28. The values were 1.0 eV off, and the worst, one each of TiO₂ and ZnO, 2.5 eV. Three changes of channel on silica were 0.95 eV off, against 0.57. Six conduction edges by internal photoemission were from 0.4 eV too low to 1.4 eV too high. These figures are from before hydrogen was tethered to the anions in the melt. The channel's gap, which the barrier for electrons subtracts, is unchecked, as are the density, the permittivity and the bonds.", "properties": {}}, "caveats": ["The barriers rest on the dipoles of the film's faces, which the potential and the assumed amount of hydrogen set, and the standard errors leave that out. The potential feels no long-range field, and nothing keeps a film unpolarised. So a stack's barriers are for the film's middle, between faces whose own can differ by 2 eV. An insulator that is grown on a sheet may meet it quite differently, and its screening of the sheet's gap isn't included.", "A stack has a gap if r²SCAN gives it over 0.3 eV at its one k-point. The others are averaged in, and the mean is unsound if they are the majority.", "By our own rule, a cell is partly crystallised if its cations' strongest Bragg peak is over half a perfect crystal's. Glassy ones have 0.15 to 0.4 of it, and some lie between.", "The hybrid's gaps of these glasses can miss those of real films by about 2 eV either way. Silica's is 9.9 eV against a measured 8.9 (Afanas'ev and Stesmans, 2000).", "The quick quench leaves defects in some films, such as molecules of water, or silicon with under four anions."], "percent_of_stacks_with_a_gap": 100.0, "channel_gap_ev": 2.09, "values": {"electron_barrier_ev": 3.694, "hole_barrier_ev": 2.551, "insulator_gap_ev": 8.335, "density_g_cm3": 2.383, "optical_permittivity": 2.65}, "standard_errors_of_sampling": {"electron_barrier_ev": 0.12, "hole_barrier_ev": 0.105, "insulator_gap_ev": 0.094, "density_g_cm3": 0.022, "optical_permittivity": 0.014}, "standard_deviation_between_stacks_ev": 0.389, "with_the_glass_edges_from": {"r2scan": {"electron_barrier_ev": 2.861, "hole_barrier_ev": 0.545}, "hse06": {"electron_barrier_ev": 3.138, "hole_barrier_ev": 1.422}, "dielectric_dependent_pbe0_at_rest": {"electron_barrier_ev": 3.865, "hole_barrier_ev": 2.706}}, "partly_crystallised_but_counted_with_the_rest": {"stacks": "0 of 16", "cells_of_the_glass": "0 of 6"}, "estimate_for_four_sheets": {"how": "No such stack was calculated. Four free sheets' edges are placed by the potentials at their outermost sheet's atoms, in the monolayer's line-up. They are from a 6×6 k-mesh, which can widen the gap by about 0.1 eV.", "electron_barrier_ev": 3.729, "hole_barrier_ev": 2.932, "channel_gap_ev": 1.674}, "definitions": "The barrier for holes is the channel's valence edge less the insulator's, and that for electrons is the insulator's conduction edge less the channel's. By our own rule, the glass's valence edge passes over one filled level for every 20 anions, which in oxides usually puts it 0.2 to 0.7 eV under the highest, and with nitrogen can put it further. Its conduction edge passes over up to as many empty levels that are spread over fewer than ten atoms.", "run_times": ["r²SCAN and HSE06 on the channel in our DFT code, 2 runs (3 to 12 atoms): 22 to 28 s each on 16 vCPUs (AMD EPYC, Intel Xeon).", "melt, quench and vibrations of the glass with PET-MAD, 6 runs (152 atoms): 3,662 to 5,825 s each on 4 vCPUs (AMD EPYC).", "r²SCAN relaxation of the glass in our DFT code, 6 runs (152 atoms): 61 to 230 s each on 16 vCPUs (AMD EPYC, Intel Xeon).", "levels of the glass in our DFT code, once with HSE06 and twice with dielectric-dependent PBE0, 6 runs (152 atoms): 126 to 235 s each on 16 vCPUs (AMD EPYC, Intel Xeon).", "melt and quench of the film with PET-MAD, 16 runs (180 atoms): 1,250 to 4,261 s each on 4 vCPUs (AMD EPYC, Intel Xeon).", "relaxation of the sheet on the film with PET-MAD and D3, 16 runs (216 atoms): 903 to 1,410 s each on 4 vCPUs (AMD EPYC).", "r²SCAN+rVV10 relaxation of the stack in our DFT code, 16 runs (216 atoms): 51 to 96 s each on 16 vCPUs (AMD EPYC, Intel Xeon)."]}